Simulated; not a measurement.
{"formula": "LaPO4", "space_group": "I4_1/amd", "property": "band gap", "method": {"name": "HSE06, without phonons or spin–orbit coupling, but for the values that name the coupling", "program": "dft"}, "structure": {"origin_choice": 2, "cell": {"a": 7.233, "c": 6.326}, "sites": [["La", "4a", 0, 0.75, 0.125], ["P", "4b", 0, 0.25, 0.375], ["O", "16h", 0, 0.0811, 0.2255]], "relaxed_in": "r²SCAN", "starting_structure": "a calculated one from the Open Quantum Materials Database"}, "values": {"band_gap_eV": 7.29, "gap_type": "direct", "valence_top_at": "Γ", "conduction_bottom_at": "Γ", "least_direct_gap_eV": 7.29, "band_gap_with_spin_orbit_eV": 7.3}, "measured": ["Measured on LaPO4 (P21/c): band gap 8.7 eV.", "Measured on LaPO4 (P21/c): optical gap 8.0 eV (host exciton creation energy near 10 K)."], "ground_state": {"method": "r²SCAN", "program": "dft", "energy_above_hull_meV_per_atom": 42, "band_gap_eV": 5.48, "magnetic_order": "none"}, "notes_on_the_results": {"notes": ["The gap with spin–orbit coupling is HSE06's, plus the 0.01 eV that the coupling adds to the gap in r²SCAN on this structure.", "The remaining notes are on the crystal's structure and ground state.", "The crystal lies 42 meV per atom above another structure of this formula, a measured one (COD 9001647) in space group P2_1/c."], "on_the_method": {"known_error": "In our tests on 19 crystals other than halides to which it gave over 6 eV, HSE06 missed the measured gap, mostly an edge of absorption, by 0.65 eV on average, and was usually too narrow."}}, "run_times": {"this_property": ["HSE06 single point with band energies (12 atoms, 3×3×3 k-mesh, bands at 7 k-points): 7 s on 16 vCPUs (AMD EPYC).", "r²SCAN+SOC single point with band energies (12 atoms, 4×4×4 k-mesh, with a search for the band edges over many further k-points): 7 s on 16 vCPUs (AMD EPYC).", "Together these used 3.7 vCPU-minutes.", "Of these, the runs added for a study of the band edges with spin–orbit coupling (methods run: r²SCAN+SOC) used 1.9 vCPU-minutes.", "A calculation may also rest on runs that weren't added for it."]}}